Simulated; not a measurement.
{"material": "amorphous La₄₆Hf₃₈Si₁₆ oxynitride with 6% N", "family": "amorphous high-κ oxides", "design": {"base": "La", "second": "Hf", "second_percent": 38, "third": "Si", "third_percent": 16, "fourth": null, "fourth_percent": 0, "nitrogen": 6}, "nominal_atomic_percent": {"Hf": 13.98, "La": 16.92, "N": 3.79, "O": 59.42, "Si": 5.89}, "method": "One cell of this glass, which learned potentials quenched from the melt and DFT then relaxed. One cell's values scatter about the glass's. Springs kept the hot anions from pairing. So fast a quench leaves more disorder than a real glass has, and the composition may really crystallise or unmix. VASP then calculated the cells in r²SCAN+rVV10 at one k-point, without spin. A cell counts as relaxed if no force is over 0.15 eV/Å. A learned potential proposes how the ions follow a strain or a field, and directions in which it slides are pinned. That can leave one cell's modulus a fifth too high. The moduli are Voigt's averages, an upper bound. Neighbours are counted within 1.32 times the cation's usual distance to its three nearest anions, and their means are over the cations. The mean bond length averages each kind of bond's median. The formation energy is from the elements' crystals and molecules, whose runs had their own cutoff and k-meshes, with no correction. The electrons' responses are plain r²SCAN's. The spectrum is of independent electrons on a finer mesh, with the empty bands raised by HSE06's shift. Tauc's line is fitted where α is 30,000 to 200,000 per cm, and no gap is given where it ends well below the cells' lowest transitions. The index is at 633 nm, from ε∞ in a finite field, with that spectrum's dispersion.", "check_against_measurements": {"summary": "Against measurements on dense films and bulk glasses of oxides and oxynitrides, this method's mean error, and its root-mean-square error in a change, were: density 1% low and 5% (45 cases); Young's modulus 18% low and 21% (29 cases); index 1% high and 3% (34 cases); dielectric constant κ 3% low and 37% (76 cases); Tauc gap 13% low and 23% (31 cases, and 1 with no value). Over amorphous materials of all sorts, they were 1% high and 2% for 50 bond lengths, and 1% high and 13% for 53 coordination numbers. No formation energy or thermal conductivity was compared.", "properties": {"density": {"bar": "met", "least_change_taken_as_resolved": "12%"}, "Young's modulus": {"bar": "missed, with an error in a change of 21% (23% among films), against a bar of 11% and 64% for predicting no change", "least_change_taken_as_resolved": "26%"}, "refractive index": {"bar": "missed, with an error in a change of 4.1% among films, against a bar of 3.5% and 19% for predicting no change", "least_change_taken_as_resolved": "7%"}, "dielectric constant κ": {"bar": "missed, with an error in a change of 37% (45% among films), against a bar of 15% and 90% for predicting no change", "least_change_taken_as_resolved": "57%"}, "Tauc gap": {"bar": "missed, with an error in a change of 23%, against a bar of 9% and 39% for predicting no change", "least_change_taken_as_resolved": "26%"}, "mean bond length": {"bar": "missed, with an error in a change of 2.7% among films, against a bar of 2% and 22% for predicting no change", "least_change_taken_as_resolved": "4%"}, "mean coordination number": {"bar": "missed, with an error in a change of 13% (15% among films), against a bar of 10% and 69% for predicting no change", "least_change_taken_as_resolved": "17%"}}}, "known_limit": "In the comparison with measurements, five of nine films with much La or Zr had a calculated κ of 1.6 to 1.8 times the measured one, though two of LaLuO₃ had a third too little. So a rise in κ that comes from adding either may not be real.", "atoms_in_the_cell": {"Hf": 14, "La": 16, "N": 4, "O": 58, "Si": 6}, "density_g_per_cm3": 6.989, "youngs_modulus_gpa": 103.363, "mean_coordination": 6.333, "mean_bond_length_angstrom": 2.283, "formation_energy_ev_per_atom": -3.514, "static_dielectric_constant": 21.134, "refractive_index": 2.036, "tauc_gap_ev": 4.775, "bulk_modulus_gpa": 88.923, "shear_modulus_gpa": 39.564, "electronic_dielectric_constant": 4.019, "hse06_gap_between_levels_at_gamma_ev": 4.765, "failures": [], "structure_from_the_learned_potential": {"cubic_cell_side_angstrom": 11.194, "positions_angstrom": {"Hf": [[5.703, 5.58, 6.406], [7.165, 3.967, 0.17], [7.56, 10.544, 0.109], [1.52, 6.697, 1.83], [0.319, 2.694, 8.016], [1.732, 3.524, 2.418], [2.34, 0.019, 3.227], [4.998, 6.321, 10.11], [3.605, 8.163, 4.763], [0.736, 9.391, 0.386], [1.953, 0.768, 10.97], [10.409, 4.424, 10.99], [6.148, 10.546, 3.804], [9.792, 9.044, 3.333]], "La": [[4.705, 5.466, 2.784], [0.953, 6.692, 9.289], [8.957, 0.718, 5.523], [8.847, 7.366, 0.508], [3.478, 3.584, 8.973], [4.354, 8.812, 1.047], [2.136, 4.979, 5.447], [9.654, 1.454, 1.317], [5.0, 1.671, 1.525], [4.882, 1.973, 5.641], [9.909, 4.821, 3.159], [2.188, 10.47, 7.023], [7.757, 1.718, 8.845], [8.703, 6.921, 5.729], [5.749, 8.889, 7.834], [9.592, 9.548, 8.649]], "N": [[0.095, 1.253, 6.494], [10.392, 8.705, 5.292], [7.666, 5.081, 7.449], [11.054, 3.298, 1.409]], "O": [[4.061, 10.87, 8.223], [8.977, 7.289, 3.145], [7.16, 5.903, 10.069], [0.926, 5.431, 3.333], [4.824, 8.307, 10.002], [2.051, 7.827, 0.192], [7.751, 8.895, 10.336], [9.595, 5.935, 9.561], [0.238, 0.211, 0.692], [10.998, 6.465, 6.858], [6.382, 1.716, 3.714], [9.309, 4.508, 5.416], [0.266, 8.507, 2.214], [7.073, 1.851, 0.358], [4.395, 4.024, 6.759], [4.2, 6.181, 5.043], [5.963, 11.067, 5.69], [6.354, 3.743, 2.087], [6.216, 11.046, 9.688], [10.661, 8.446, 10.395], [7.615, 2.535, 6.348], [0.363, 0.63, 3.768], [5.312, 6.486, 8.09], [8.444, 11.117, 7.504], [9.022, 0.261, 10.258], [8.866, 3.219, 10.455], [0.55, 4.257, 9.548], [8.604, 5.059, 1.111], [8.244, 7.6, 8.075], [2.495, 1.793, 1.636], [1.745, 7.381, 5.466], [2.464, 1.202, 5.179], [3.999, 1.095, 10.535], [2.519, 10.345, 1.396], [9.57, 3.182, 7.78], [1.754, 3.655, 7.222], [6.509, 7.36, 5.851], [11.07, 6.135, 0.668], [1.56, 1.787, 9.314], [6.466, 4.297, 4.552], [8.215, 10.309, 3.951], [8.61, 2.828, 3.246], [3.127, 5.751, 9.544], [1.701, 10.281, 9.986], [3.838, 8.813, 6.617], [5.3, 4.135, 10.591], [4.301, 0.375, 3.376], [3.415, 3.665, 3.669], [3.147, 7.396, 2.786], [0.754, 3.107, 4.364], [2.614, 4.999, 1.373], [6.083, 10.628, 1.561], [5.353, 6.674, 0.919], [2.37, 9.761, 4.504], [5.306, 1.938, 8.388], [0.699, 8.739, 7.598], [5.197, 8.847, 3.638], [8.993, 9.822, 1.438]], "Si": [[8.551, 3.853, 6.679], [8.169, 6.093, 8.761], [4.867, 0.612, 9.223], [0.86, 1.617, 5.041], [7.051, 3.181, 3.506], [0.367, 7.858, 6.209]]}}, "structure_relaxed_by_dft": {"cubic_cell_side_angstrom": 11.175, "positions_angstrom": {"Hf": [[5.691, 5.558, 6.384], [7.121, 3.938, 0.169], [7.532, 10.522, 0.089], [1.519, 6.682, 1.805], [0.324, 2.721, 8.014], [1.747, 3.521, 2.406], [2.317, 0.008, 3.218], [4.985, 6.338, 10.093], [3.603, 8.157, 4.765], [0.74, 9.369, 0.369], [1.953, 0.766, 10.946], [10.363, 4.402, 10.985], [6.146, 10.52, 3.776], [9.797, 9.021, 3.313]], "La": [[4.714, 5.468, 2.763], [0.927, 6.657, 9.252], [8.944, 0.687, 5.494], [8.793, 7.336, 0.512], [3.471, 3.596, 8.99], [4.356, 8.809, 1.067], [2.162, 4.954, 5.417], [9.635, 1.417, 1.365], [4.967, 1.688, 1.565], [4.872, 1.866, 5.739], [9.897, 4.796, 3.147], [2.151, 10.459, 7.031], [7.813, 1.696, 8.82], [8.668, 6.915, 5.706], [5.783, 8.893, 7.82], [9.593, 9.503, 8.637]], "N": [[0.096, 1.242, 6.506], [10.361, 8.689, 5.29], [7.651, 5.079, 7.418], [11.031, 3.26, 1.411]], "O": [[4.062, 11.17, 8.018], [8.98, 7.256, 3.14], [7.125, 5.863, 10.042], [0.945, 5.401, 3.313], [4.788, 8.32, 9.979], [2.054, 7.805, 0.176], [7.696, 8.861, 10.309], [9.558, 5.917, 9.556], [0.245, 0.193, 0.711], [10.965, 6.44, 6.855], [6.317, 1.73, 3.762], [9.297, 4.522, 5.394], [0.285, 8.499, 2.21], [7.026, 1.82, 0.328], [4.388, 4.002, 6.744], [4.2, 6.175, 5.03], [6.03, 11.001, 5.683], [6.355, 3.714, 2.106], [6.186, 10.989, 9.619], [10.638, 8.4, 10.385], [7.612, 2.525, 6.319], [0.33, 0.619, 3.769], [5.339, 6.462, 8.09], [8.417, 11.031, 7.473], [9.026, 0.227, 10.241], [8.832, 3.207, 10.425], [0.543, 4.256, 9.55], [8.567, 5.012, 1.111], [8.21, 7.593, 8.061], [2.484, 1.77, 1.629], [1.754, 7.351, 5.476], [2.457, 1.194, 5.158], [3.996, 1.088, 10.515], [2.52, 10.324, 1.375], [9.56, 3.201, 7.764], [1.75, 3.693, 7.223], [6.477, 7.37, 5.85], [11.009, 6.11, 0.71], [1.548, 1.811, 9.315], [6.504, 4.364, 4.555], [8.228, 10.33, 3.881], [8.589, 2.779, 3.298], [3.116, 5.766, 9.495], [1.677, 10.272, 9.928], [3.844, 8.847, 6.617], [5.217, 4.164, 10.672], [4.285, 0.332, 3.386], [3.446, 3.641, 3.597], [3.135, 7.388, 2.786], [0.772, 3.097, 4.352], [2.603, 4.992, 1.331], [6.08, 10.617, 1.565], [5.405, 6.706, 0.927], [2.341, 9.729, 4.49], [5.434, 2.074, 8.5], [0.699, 8.706, 7.591], [5.192, 8.821, 3.623], [8.972, 9.77, 1.411]], "Si": [[8.537, 3.853, 6.656], [8.139, 6.077, 8.736], [4.897, 0.698, 9.193], [0.85, 1.607, 5.044], [7.03, 3.178, 3.549], [0.357, 7.83, 6.196]]}}, "run_times": ["melt and quench on the learned potential PET-MAD-S 1.6 (with VASP's single points, to correct its pressure), 6 runs (98 to 103 atoms): 4,159 to 6,564 s each on 4 vCPUs (Intel Xeon).", "r²SCAN+rVV10 relaxation in VASP, 6 runs (98 to 103 atoms): 462 to 8,015 s each on 16 vCPUs (AMD EPYC, Intel Xeon).", "r²SCAN response to a field in VASP, 4 runs (98 to 103 atoms): 1,988 to 4,349 s each on 16 vCPUs (AMD EPYC, Intel Xeon).", "r²SCAN+rVV10 force constants in VASP, 4 runs (98 to 103 atoms): 1,110 to 2,280 s each on 16 vCPUs (AMD EPYC).", "r²SCAN+rVV10 elastic constants in VASP, 6 runs (98 to 103 atoms): 1,207 to 3,556 s each on 16 vCPUs (AMD EPYC, Intel Xeon).", "HSE06 levels in VASP, 4 runs (98 to 103 atoms): 439 to 663 s each on 16 vCPUs (AMD EPYC, Intel Xeon).", "r²SCAN optical spectrum in VASP, 4 runs (98 to 103 atoms): 822 to 1,554 s each on 16 vCPUs (AMD EPYC, Intel Xeon)."]}